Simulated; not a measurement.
{"material": "amorphous Hf₂Si₂O₅N₂", "defect": "F in place of N", "method": "These results are calculated by density functional theory, in the hybrid HSE06 unless a key names another functional. The film is modelled by 6 periodic cells, with no surface, which were chosen from 12 for a low energy, a wide gap and few dangling bonds. First the learned potential PET-MAD-S 1.6 quenched them from the melt at about 70 K/ps, with springs to keep hot anions from pairing. r²SCAN then aged each by keeping whichever of over 100 local disturbances lowered it, and r²SCAN+rVV10 relaxed it to zero stress. Plain r²SCAN then relaxed its atoms once more. Each site is a random N atom of a cell. The film only relaxes about the defect, and isn't melted or annealed with it, so an impurity that was there during growth may be bonded otherwise. Our plane-wave PAW DFT code relaxed each charge at fixed volume and spin, first in r²SCAN (500 eV) from distorted starts and from the neighbouring charges' structures, and then in HSE06 (450 eV) from the best of those, at Γ. Spin–orbit coupling and zero-point motion are left out. Charged cells have Kumagai and Oba's correction, and vertical levels that of Gake et al., both in our own code, with the film's dielectric constants from perturbation theory in r²SCAN, at Γ in one to three of its cells.", "known_error": "In our tests, mostly on vacancies, H and main-group guests in oxides and nitrides, a site's thermodynamic level in HSE06 moved by 0.05 eV in VASP at the same structures (root mean square), by 0.2 in a cell four times as large, and by 0.2 with 60% more starts, which moved a mean of six sites by 0.1. Most hardly moved, and a few by 1 eV or more. Those starts moved HSE06's vertical levels by 0.4 eV, and formation energies in both HSE06 and r²SCAN by 0.2, apart from two sites in Si₃N₄. Where we compared them, HSE06's gaps of such cells lay from about 1.5 eV under measured ones (SiO₂ and AlN) to about 1 over (Nb₂O₅), so whether a level near an edge is in a real film's gap isn't settled.", "check_against_measurements": "We found no measured level of an identified defect in an amorphous nitride. In HSE06, eleven vertical levels in amorphous oxides were 0.9 eV from measured absorption, photoemission and detrapping energies (root mean square), which misses our bar of 0.6, though an absorption also has the attraction that these leave out. The error in a change was 1.2 eV, against 2.1 for predicting none. HSE06's thermodynamic levels in two silicate glasses failed against redox potentials in melts: under 80% of pairs were in order, and changes were worse than predicting none. A melt compensates each charge and these cells don't, and the errors follow the defect's charge, by about 1 eV for each unit.", "definitions": "A level is the Fermi level at which two relaxed charges are equal in energy, whatever barrier lies between them. A vertical level keeps the atoms of its first charge, and has no attraction between electron and hole. Each method's edges are its own highest filled and lowest empty levels of the same cell with nothing added. They can be tail states, and they and the film's own traps can lie on the miscoordinated atoms that a fast quench leaves. U is the level at which a charge gains an electron less that at which it loses one. It is given only at sites where every carrier is on or beside the defect, so its mean needn't be the difference of the mean levels. A carrier counts as spread if under about half of it lies in a sphere of 15 atoms' volume. So small a cell can't hold a shallow, hydrogen-like state. A state with no unpaired electron is spin-restricted. Each method has its own state of each charge, which is the lowest that it found, except that one with a spread carrier has to be 0.7 eV lower to count, and one with a carrier trapped elsewhere 0.5 eV. Charges that weren't tried can be lower, as the film itself can trap further carriers. A bond is any contact within 0.45 Å of the covalent radii's sum that no third atom bridges at over 80°. Formation energies have the Fermi level at the method's own valence edge, and exchange atoms with F₂ molecules and N₂ molecules. They leave out what the glass itself gained, where undoing the defect shows a gain. An atom's spin or share is that in its Voronoi cell.", "charges_tried": ["+2", "+1", "0", "−1"], "site": "5 of 6", "place_angstrom": [4.68, 5.22, 5.79], "bonds_of_the_N_that_was_there_in_r2scan": "Si at 1.73, Si at 1.73, Hf at 2.13 Å", "the_host_cells_atoms_by_number_of_bonds_in_r2scan": {"Hf": {"4": 2, "5": 2, "6": 10, "7": 6}, "N": {"3": 11, "4": 8, "5": 1}, "O": {"2": 23, "3": 24, "4": 3}, "Si": {"4": 20}}, "structure_before_relaxing_made_from_the_r2scan_host": {"lattice_angstrom": [[10.618, -0.481, -0.106], [-0.513, 11.614, -0.284], [-0.089, -0.256, 11.61]], "positions_angstrom": {"Hf1": [6.09, 10.87, 4.7], "Hf2": [5.88, 0.7, 11.68], "Hf3": [9.76, 3.67, 6.21], "Hf4": [1.76, 4.45, 9.17], "Hf5": [2.47, 8.96, 8.69], "Hf6": [9.91, 1.91, 2.24], "Hf7": [1.46, 0.13, 4.27], "Hf8": [2.86, 9.08, 4.97], "Hf9": [1.27, 7.53, 0.09], "Hf10": [4.61, 1.4, 3.72], "Hf11": [6.99, 8.47, 8.68], "Hf12": [1.08, 6.0, 3.4], "Hf13": [9.9, 6.25, 8.95], "Hf14": [1.81, 0.58, 9.73], "Hf15": [5.32, -0.4, 8.41], "Hf16": [8.43, -0.03, 9.3], "Hf17": [5.89, 6.72, 4.88], "Hf18": [1.42, 6.44, 6.51], "Hf19": [10.07, 9.62, 10.82], "Hf20": [10.38, 9.17, 7.0], "N21": [6.14, 7.63, 6.65], "N22": [10.36, 0.13, 10.39], "N23": [6.43, 0.44, 9.86], "N24": [2.71, 1.22, 2.49], "N25": [1.7, 9.86, 3.48], "N26": [3.56, 3.17, 3.98], "N27": [1.33, 4.07, 2.5], "N28": [8.08, 9.82, 10.1], "N29": [0.23, 5.09, 7.69], "N30": [3.77, 3.9, 9.77], "N31": [4.62, 10.05, 6.0], "N32": [8.84, 2.13, 9.4], "N33": [4.44, 7.88, 3.98], "N34": [3.41, 7.6, 6.94], "N35": [6.13, 10.68, 0.53], "N36": [3.26, 1.52, 11.28], "N37": [-0.24, 3.24, 0.46], "N38": [10.15, 5.33, 4.83], "N39": [0.63, 1.97, 3.83], "O40": [10.26, 7.29, 3.1], "O41": [2.8, 5.41, 7.72], "O42": [8.35, 2.83, 2.98], "O43": [2.47, 7.1, 2.05], "O44": [5.02, 6.34, 1.87], "O45": [7.47, 2.22, 0.49], "O46": [5.77, 5.27, 11.04], "O47": [8.82, 7.84, 8.15], "O48": [6.4, 3.51, 9.19], "O49": [4.63, 1.17, 7.47], "O50": [4.69, 9.06, 8.51], "O51": [9.15, 0.14, 1.98], "O52": [9.87, 9.94, 2.9], "O53": [4.3, 8.8, 1.39], "O54": [5.83, 2.0, 2.27], "O55": [2.04, 4.97, 5.07], "O56": [7.78, 6.66, 4.2], "O57": [4.47, 3.91, 0.88], "O58": [8.12, 3.71, 7.21], "O59": [2.02, 1.0, 7.81], "O60": [5.23, 5.86, 8.55], "O61": [1.74, 7.43, 4.76], "O62": [2.45, 8.1, 10.43], "O63": [8.56, 4.93, 9.47], "O64": [5.99, 1.1, 5.02], "O65": [6.79, 4.5, 1.77], "O66": [2.13, 4.4, -0.09], "O67": [7.2, 9.95, 3.24], "O68": [10.13, 1.73, 6.39], "O69": [0.36, 5.96, 1.21], "O70": [8.37, 9.26, 0.91], "O71": [1.72, 9.71, 6.63], "O72": [3.01, 10.9, 9.09], "O73": [3.08, 0.7, 5.34], "O74": [7.27, -1.31, 8.09], "O75": [9.26, 10.97, 7.5], "O76": [0.87, 5.91, 10.16], "O77": [10.39, 10.8, 5.43], "O78": [0.55, 10.12, 9.12], "O79": [3.05, 3.07, 6.58], "O80": [-0.44, 8.03, 10.62], "O81": [4.67, 10.92, 3.02], "O82": [0.99, 2.65, 9.65], "O83": [9.69, 7.99, 5.55], "O84": [0.76, 7.8, 7.92], "O85": [1.76, -0.21, 0.22], "O86": [0.51, 9.14, 1.12], "O87": [6.41, 8.04, 10.59], "O88": [8.33, -0.1, 5.69], "O89": [3.76, 11.34, 0.65], "Si90": [7.13, 2.93, 1.91], "Si91": [9.35, 6.81, 4.5], "Si92": [3.2, 1.47, 6.83], "Si93": [5.55, 5.13, 0.95], "Si94": [10.17, 1.83, 10.39], "Si95": [4.04, 7.54, 2.38], "Si96": [8.38, 10.25, 2.23], "Si97": [0.35, 9.21, 2.73], "Si98": [4.81, 8.63, 6.88], "Si99": [9.75, 0.18, 6.35], "Si100": [8.0, 3.52, 8.86], "Si101": [7.07, 9.29, 11.37], "Si102": [0.84, 4.42, 0.93], "Si103": [4.27, 6.06, 7.24], "Si104": [4.78, 10.32, 1.49], "Si105": [3.4, 3.22, 11.27], "Si106": [2.08, 2.71, 3.21], "Si107": [3.43, 4.12, 5.36], "Si108": [5.3, 4.61, 9.61], "Si109": [2.92, 0.67, 0.92], "F110": [4.68, 5.22, 5.79]}}, "gap_in_hse06_ev": 4.62, "gap_in_r2scan_ev": 3.65, "levels": [{"charges": "+2/+1", "above_valence_edge_in_hse06_ev": 3.5, "below_conduction_edge_in_hse06_ev": 1.12, "above_valence_edge_in_r2scan_ev": 2.86, "notes_on_hse06": ["Here a carrier lies mainly on the film's atoms beyond the defect's first neighbours at charge +1, in a trap that the film has anyway or that the defect made."]}, {"charges": "+1/0", "above_valence_edge_in_hse06_ev": 2.62, "below_conduction_edge_in_hse06_ev": 2.0, "above_valence_edge_in_r2scan_ev": 2.0, "notes_on_hse06": ["Here a carrier lies mainly on the film's atoms beyond the defect's first neighbours at charge +1, in a trap that the film has anyway or that the defect made."]}, {"charges": "0/−1", "above_valence_edge_in_hse06_ev": 4.44, "below_conduction_edge_in_hse06_ev": 0.18, "above_valence_edge_in_r2scan_ev": 3.76, "notes_on_hse06": ["Here the spin changes on the atoms beside the F, and hardly on the F itself."]}, {"charges": "+2/0", "above_valence_edge_in_hse06_ev": 3.06, "below_conduction_edge_in_hse06_ev": 1.56, "above_valence_edge_in_r2scan_ev": 2.43}], "vertical_levels": [{"from_charge": "−1", "to_charge": "0", "above_valence_edge_in_hse06_ev": 2.6, "below_conduction_edge_in_hse06_ev": 2.02}], "states_in_hse06": [{"charge": "+2", "unpaired_electrons": 0, "lowest_of_the_charges_tried_at_fermi_levels": "below 3.06 eV", "formation_energy_in_hse06_ev": -7.35, "formation_energy_in_r2scan_ev": -6.11, "correction_included_in_hse06_ev": 0.21, "bonds_of_the_added_F": "Si at 1.58 Å", "unpaired_electrons_tried_in_either_method": [0], "starts": {"HSE06": 1, "r²SCAN": 14}, "largest_force_ev_per_angstrom": 0.019, "relaxed_positions_of_atoms_that_moved_over_0.15_angstrom": {"Hf1": [5.78, 11.41, 5.04], "Hf3": [9.43, 4.0, 6.19], "Hf5": [2.32, 8.81, 8.76], "Hf6": [9.94, 1.82, 2.44], "Hf7": [1.45, -0.04, 4.63], "Hf9": [1.15, 7.42, 0.12], "Hf10": [4.64, 1.63, 3.41], "Hf11": [6.8, 8.3, 9.3], "Hf13": [9.72, 5.83, 9.14], "Hf14": [1.98, 0.51, 9.66], "Hf15": [5.5, -0.75, 8.49], "Hf16": [8.53, -0.26, 9.52], "Hf17": [6.25, 8.14, 4.62], "Hf19": [10.27, 9.51, 10.78], "Hf20": [10.39, 9.38, 6.84], "N21": [6.08, 7.29, 6.55], "N22": [10.5, -0.09, 10.5], "N23": [6.46, 0.26, 9.91], "N24": [2.71, 1.44, 2.29], "N27": [1.14, 4.0, 2.65], "N28": [8.14, 9.6, 10.49], "N29": [-0.01, 5.16, 7.74], "N31": [4.96, 9.62, 5.95], "N32": [8.87, 1.84, 9.68], "N33": [4.44, 7.95, 3.77], "N34": [3.05, 8.0, 6.9], "N35": [6.15, 10.92, 0.69], "N36": [3.41, 1.48, 11.14], "N37": [-0.17, 2.98, 0.58], "N39": [0.71, 1.78, 3.95], "O41": [2.66, 5.51, 7.78], "O42": [8.44, 3.08, 2.74], "O43": [2.33, 7.21, 1.97], "O44": [4.77, 6.5, 1.47], "O45": [7.42, 2.78, 0.14], "O46": [5.79, 5.31, 10.86], "O47": [7.88, 6.77, 8.46], "O48": [6.42, 3.2, 9.46], "O49": [5.01, 0.65, 7.1], "O50": [4.8, 8.67, 8.63], "O51": [8.87, 0.17, 2.58], "O52": [9.85, 9.89, 3.08], "O53": [4.18, 9.04, 1.38], "O54": [6.04, 2.14, 2.01], "O55": [1.96, 4.88, 5.24], "O56": [7.78, 7.03, 4.03], "O57": [4.57, 3.92, 0.75], "O58": [7.73, 4.88, 6.66], "O59": [2.44, 1.01, 7.79], "O60": [5.62, 5.41, 8.29], "O62": [2.36, 7.98, 10.5], "O63": [8.63, 4.5, 10.13], "O64": [5.94, 1.64, 4.82], "O65": [6.75, 4.8, 1.7], "O66": [2.13, 4.24, 0.04], "O67": [7.16, 9.99, 3.95], "O68": [9.73, 2.0, 6.36], "O70": [7.95, 9.19, 1.56], "O71": [1.43, 10.18, 6.05], "O72": [3.13, 10.69, 8.98], "O73": [3.27, 0.72, 5.22], "O74": [7.44, -1.68, 8.43], "O75": [9.33, 11.19, 7.63], "O76": [0.83, 5.75, 10.22], "O77": [9.87, 11.01, 5.38], "O78": [0.62, 10.13, 8.99], "O79": [3.53, 3.0, 6.61], "O80": [-0.5, 7.92, 10.49], "O81": [4.72, 11.09, 3.15], "O82": [1.04, 2.49, 9.66], "O83": [9.52, 8.09, 5.61], "O84": [0.55, 7.97, 7.81], "O85": [2.01, -0.33, 0.07], "O86": [0.34, 9.15, 1.06], "O87": [6.2, 8.15, 11.15], "O88": [7.88, 0.19, 6.36], "O89": [3.86, 11.55, 0.78], "Si90": [7.21, 3.27, 1.74], "Si92": [3.58, 1.37, 6.7], "Si93": [5.49, 5.27, 0.79], "Si94": [10.33, 1.6, 10.51], "Si95": [3.92, 7.65, 2.19], "Si96": [8.27, 10.25, 2.76], "Si98": [4.71, 8.22, 7.0], "Si99": [9.46, 0.43, 6.53], "Si100": [7.87, 3.07, 10.19], "Si101": [7.05, 9.36, 11.82], "Si102": [0.82, 4.28, 1.02], "Si103": [6.8, 5.98, 7.36], "Si104": [4.79, 10.49, 1.62], "Si108": [5.34, 4.43, 9.54], "F110": [4.57, 5.09, 5.51]}}, {"charge": "+1", "unpaired_electrons": 1, "carriers": "some trapped elsewhere in the film", "formation_energy_in_hse06_ev": -3.85, "formation_energy_in_r2scan_ev": -3.25, "correction_included_in_hse06_ev": 0.2, "bonds_of_the_added_F": "Si at 1.58 Å", "atoms_with_most_spin": [{"atom": "Hf20", "spin": 0.19, "from_the_added_atom_angstrom": 7.0, "bonds": "O at 1.97, O at 1.99, O at 2.21, O at 2.25, O at 2.28, O at 2.29 Å"}, {"atom": "Hf11", "spin": 0.15, "from_the_added_atom_angstrom": 5.6, "bonds": "O at 1.98, O at 2.00, O at 2.07, N at 2.20, O at 2.22 Å"}, {"atom": "Hf19", "spin": 0.15, "from_the_added_atom_angstrom": 8.8, "bonds": "N at 2.10, N at 2.12, O at 2.14, O at 2.15, O at 2.15, O at 2.26 Å"}], "unpaired_electrons_tried_in_either_method": [1], "starts": {"HSE06": 2, "r²SCAN": 22}, "largest_force_ev_per_angstrom": 0.024, "relaxed_positions_of_atoms_that_moved_over_0.15_angstrom": {"Hf1": [5.81, 11.43, 5.06], "Hf3": [9.46, 4.02, 6.18], "Hf5": [2.38, 8.83, 8.77], "Hf6": [9.96, 1.81, 2.46], "Hf7": [1.43, -0.09, 4.7], "Hf9": [1.16, 7.42, 0.13], "Hf10": [4.61, 1.59, 3.37], "Hf11": [7.05, 8.39, 9.29], "Hf13": [9.75, 5.84, 9.14], "Hf14": [2.05, 0.52, 9.65], "Hf15": [5.58, -0.73, 8.51], "Hf16": [8.61, -0.24, 9.52], "Hf17": [6.27, 8.15, 4.63], "Hf18": [1.5, 6.51, 6.62], "Hf19": [10.27, 9.52, 10.68], "Hf20": [10.32, 9.39, 6.94], "N21": [6.11, 7.27, 6.53], "N22": [10.59, -0.06, 10.46], "N23": [6.53, 0.28, 9.94], "N24": [2.68, 1.49, 2.25], "N27": [1.12, 4.0, 2.71], "N28": [8.17, 9.73, 10.63], "N29": [0.02, 5.17, 7.74], "N31": [5.01, 9.63, 5.96], "N32": [8.93, 1.86, 9.7], "N33": [4.45, 7.96, 3.78], "N34": [3.11, 8.02, 6.93], "N35": [6.12, 10.92, 0.73], "N36": [3.47, 1.48, 11.15], "N37": [-0.13, 2.98, 0.6], "N39": [0.72, 1.75, 3.98], "O42": [8.46, 3.07, 2.75], "O43": [2.35, 7.2, 1.99], "O44": [4.81, 6.51, 1.48], "O45": [7.45, 2.77, 0.16], "O46": [5.82, 5.32, 10.86], "O47": [7.87, 6.68, 8.47], "O48": [6.45, 3.2, 9.49], "O49": [5.05, 0.65, 7.09], "O50": [4.95, 8.69, 8.63], "O51": [8.87, 0.16, 2.59], "O52": [9.86, 9.89, 3.07], "O53": [4.17, 9.04, 1.38], "O54": [6.05, 2.15, 2.02], "O55": [2.01, 4.9, 5.24], "O56": [7.81, 7.06, 4.03], "O57": [4.62, 3.93, 0.75], "O58": [7.74, 4.86, 6.64], "O59": [2.5, 1.03, 7.79], "O60": [5.61, 5.34, 8.25], "O62": [2.37, 7.99, 10.51], "O63": [8.67, 4.51, 10.16], "O64": [5.92, 1.64, 4.79], "O65": [6.78, 4.81, 1.7], "O66": [2.17, 4.23, 0.12], "O67": [7.19, 10.01, 4.01], "O68": [9.77, 2.04, 6.29], "O70": [7.88, 9.17, 1.64], "O71": [1.41, 10.17, 6.09], "O72": [3.23, 10.71, 9.01], "O73": [3.28, 0.7, 5.22], "O74": [7.52, -1.6, 8.4], "O75": [9.41, 11.32, 7.62], "O76": [0.86, 5.74, 10.23], "O77": [9.81, 10.98, 5.37], "O78": [0.76, 10.18, 8.96], "O79": [3.59, 3.0, 6.6], "O80": [-0.51, 7.88, 10.53], "O81": [4.72, 11.05, 3.19], "O82": [1.1, 2.52, 9.68], "O83": [9.54, 8.08, 5.65], "O84": [0.6, 7.95, 7.87], "O85": [2.06, -0.35, 0.05], "O86": [0.36, 9.15, 1.05], "O87": [6.29, 8.16, 11.1], "O88": [7.89, 0.27, 6.38], "O89": [3.86, 11.61, 0.88], "Si90": [7.23, 3.27, 1.75], "Si91": [9.36, 6.97, 4.48], "Si92": [3.62, 1.37, 6.69], "Si93": [5.53, 5.29, 0.79], "Si94": [10.39, 1.62, 10.51], "Si95": [3.93, 7.65, 2.21], "Si96": [8.28, 10.25, 2.79], "Si98": [4.79, 8.23, 7.03], "Si99": [9.48, 0.48, 6.51], "Si100": [7.91, 3.08, 10.22], "Si101": [7.04, 9.38, 11.87], "Si102": [0.85, 4.27, 1.06], "Si103": [6.8, 5.96, 7.36], "Si104": [4.78, 10.48, 1.66], "Si108": [5.36, 4.42, 9.55], "F110": [4.62, 5.07, 5.46]}}, {"charge": "0", "unpaired_electrons": 0, "carriers": "on or beside the defect", "lowest_of_the_charges_tried_at_fermi_levels": "above 3.06 eV and below 4.44 eV", "formation_energy_in_hse06_ev": -1.23, "formation_energy_in_r2scan_ev": -1.25, "bonds_of_the_added_F": "Hf at 1.92 Å", "shortest_new_or_shortened_unbridged_contacts_between_the_films_cations": ["Si103–Si107 at 2.34 Å"], "unpaired_electrons_tried_in_either_method": [0, 2], "starts": {"HSE06": 1, "r²SCAN": 35}, "largest_force_ev_per_angstrom": 0.039, "relaxed_positions_of_atoms_that_moved_over_0.15_angstrom": {"Hf4": [1.69, 4.51, 9.03], "Hf5": [2.43, 8.95, 8.86], "Hf8": [3.08, 8.84, 4.86], "Hf10": [4.65, 1.57, 3.82], "Hf11": [7.13, 8.54, 8.62], "Hf17": [6.04, 7.03, 4.83], "Hf18": [1.0, 6.6, 6.43], "Hf20": [10.48, 9.14, 7.13], "N21": [6.56, 7.92, 6.69], "N26": [3.38, 3.17, 4.27], "N29": [0.08, 5.15, 7.66], "N30": [3.68, 3.89, 9.61], "N33": [4.57, 7.91, 3.65], "N34": [4.1, 7.27, 6.19], "N38": [10.03, 5.3, 4.72], "O41": [2.6, 5.92, 7.79], "O42": [8.42, 3.04, 2.91], "O44": [4.96, 6.45, 1.36], "O46": [5.78, 5.29, 10.64], "O47": [8.98, 7.97, 8.18], "O48": [6.37, 3.34, 9.02], "O49": [4.46, 1.13, 7.58], "O50": [4.49, 8.92, 8.37], "O53": [4.17, 8.96, 1.26], "O54": [5.83, 2.39, 2.51], "O55": [1.58, 4.76, 5.3], "O56": [7.9, 7.14, 4.14], "O57": [4.67, 3.9, 0.59], "O58": [8.17, 3.52, 7.1], "O59": [1.88, 0.69, 7.87], "O60": [5.18, 5.47, 8.01], "O61": [1.9, 7.18, 4.68], "O62": [2.45, 7.97, 10.53], "O63": [8.42, 4.93, 9.31], "O65": [6.89, 4.7, 1.48], "O71": [1.89, 9.33, 6.73], "O72": [3.02, 10.85, 9.26], "O76": [0.75, 5.81, 10.2], "O77": [10.41, 10.65, 5.48], "O79": [2.65, 2.98, 6.9], "O81": [4.72, 11.06, 2.99], "O83": [10.09, 7.68, 5.72], "O84": [0.76, 7.77, 8.13], "Si90": [7.14, 3.14, 1.91], "Si92": [3.01, 1.36, 6.96], "Si93": [5.63, 5.22, 0.59], "Si95": [4.05, 7.57, 2.1], "Si98": [5.01, 8.54, 6.84], "Si103": [4.01, 5.74, 6.92], "Si107": [3.02, 4.04, 5.66], "Si108": [5.25, 4.47, 9.31], "F110": [5.86, 5.12, 4.92]}}, {"charge": "−1", "unpaired_electrons": 1, "carriers": "on or beside the defect", "lowest_of_the_charges_tried_at_fermi_levels": "above 4.44 eV", "formation_energy_in_hse06_ev": 3.21, "formation_energy_in_r2scan_ev": 2.51, "correction_included_in_hse06_ev": 0.16, "bonds_of_the_added_F": "Si at 1.82, Hf at 2.12 Å", "shortest_new_or_shortened_unbridged_contacts_between_the_films_cations": ["Si103–Si107 at 2.34 Å", "Hf1–Hf17 at 3.25 Å"], "atoms_with_most_spin": [{"atom": "Hf17", "spin": 0.41, "from_the_added_atom_angstrom": 2.1, "bonds": "O at 1.94, N at 2.06, N at 2.08, F at 2.12, Hf at 3.25 Å"}, {"atom": "Hf1", "spin": 0.24, "from_the_added_atom_angstrom": 5.2, "bonds": "O at 1.98, O at 1.99, O at 2.08, N at 2.18, O at 2.19, Hf at 3.25 Å"}], "other_minima": [{"uncorrected_energy_over_this_in_hse06_ev": -0.43, "unpaired_electrons": 1, "carriers": "some trapped elsewhere in the film"}], "unpaired_electrons_tried_in_either_method": [1], "starts": {"HSE06": 2, "r²SCAN": 25}, "largest_force_ev_per_angstrom": 0.033, "relaxed_positions_of_atoms_that_moved_over_0.15_angstrom": {"Hf5": [2.43, 9.01, 8.9], "Hf8": [2.99, 8.93, 4.91], "Hf10": [4.66, 1.49, 3.94], "Hf11": [7.1, 8.55, 8.6], "Hf17": [6.21, 7.5, 4.77], "Hf18": [1.38, 6.61, 6.55], "N21": [6.33, 7.86, 6.81], "N24": [2.81, 1.25, 2.62], "N26": [3.39, 3.13, 4.32], "N33": [4.47, 7.93, 3.75], "N34": [3.63, 7.36, 6.53], "N38": [10.02, 5.25, 4.66], "O41": [2.72, 5.62, 7.83], "O42": [8.44, 3.02, 2.89], "O44": [5.0, 6.47, 1.49], "O45": [7.24, 2.22, 0.64], "O46": [5.77, 5.27, 10.74], "O47": [8.95, 7.96, 8.14], "O48": [6.42, 3.36, 9.08], "O49": [4.39, 1.18, 7.62], "O50": [4.5, 9.02, 8.5], "O53": [4.23, 8.93, 1.3], "O54": [5.85, 2.46, 2.75], "O55": [1.63, 4.79, 5.3], "O56": [7.98, 7.1, 4.09], "O57": [4.6, 3.94, 0.74], "O58": [8.22, 3.6, 7.13], "O59": [1.82, 0.68, 7.89], "O60": [5.23, 5.47, 8.1], "O61": [1.85, 7.24, 4.66], "O62": [2.44, 8.05, 10.58], "O64": [5.89, 0.95, 5.3], "O65": [6.89, 4.69, 1.55], "O71": [1.82, 9.5, 6.72], "O72": [3.02, 10.93, 9.26], "O73": [2.96, 0.68, 5.47], "O79": [2.56, 2.95, 6.9], "O81": [4.77, 11.05, 3.0], "O83": [10.09, 7.72, 5.71], "O84": [0.85, 7.8, 8.14], "O85": [1.71, -0.1, 0.35], "O88": [8.39, -0.15, 5.55], "Si90": [7.1, 3.13, 1.98], "Si92": [2.94, 1.36, 6.98], "Si93": [5.62, 5.23, 0.69], "Si95": [4.02, 7.57, 2.17], "Si103": [4.19, 5.7, 6.85], "Si107": [3.04, 4.01, 5.7], "Si108": [5.27, 4.47, 9.38], "F110": [5.5, 5.68, 5.59]}}]}